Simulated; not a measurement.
{"formula": "Na3Mg2FeO6", "space_group": "C2/m", "property": "effective masses", "method": {"name": "r²SCAN+U without spin–orbit coupling or phonons, as the bare bands' conductivity masses, averaged over each edge's carriers at 300 K", "program": "The DFT code and BoltzTraP2 26.3.1"}, "notes": ["A carrier's mass is the harmonic mean over directions.", "The distance to the next band is the least at one k-point, among the states within 0.1 eV of the edge.", "A density-of-states mass is that of one band with both spins which would hold as many carriers.", "The moments are held in their order, which a real crystal may have lost at 300 K. Another order, even of nearly the same energy, can halve or double a heavy mass.", "These masses can depend strongly on the U, and with the same U two codes differed by a quarter in one of our tests. Real carriers in such a crystal may hop as small polarons, which are left out.", "Coordinates of k are in the reciprocal axes of the conventional cell.", "The remaining notes are on the crystal's structure and ground state.", "In our tests on oxides, the gap in r²SCAN with a U missed measured ones by 0.5 eV on average, and was about as often too wide as too narrow.", "r²SCAN+U can choose the wrong magnetic order, or give one to a crystal that really has none."], "caution": "Some of these results are doubtful; see the notes after them.", "structure": {"cell": {"a": 5.181, "b": 8.968, "c": 5.577, "beta": 108.2}, "sites": [["Na", "2a", 0, 0, 0], ["Na", "4g", 0, 0.3326, 0], ["Mg", "4h", 0, 0.1666, 0.5], ["Fe", "2d", 0, 0.5, 0.5], ["O", "4i", 0.2603, 0, 0.6968], ["O", "8j", 0.2199, 0.3465, 0.6996]], "relaxed_in": "r²SCAN+U (U = 2.5 eV on Fe)", "starting_structure": "a calculated one from the Alexandria database"}, "values": {"electron_mass_mₑ": 3.8, "electron_masses_by_direction_mₑ": {"at 5° from [101]": 2.0, "along b": 4.7, "at 10° from [10−1]": 11}, "electron_density_of_states_mass_mₑ": 3.2, "effective_density_of_conduction_states_at_300_K_per_cm3": 1.5e+20, "conduction_bottom_at": "zone-boundary point k = (0, 1, 0.5)", "distance_to_the_next_conduction_band_of_its_spin_eV": 0.16, "distance_to_the_conduction_bottom_of_the_other_spin_eV": 0.77, "hole_mass_mₑ": 3.1, "hole_masses_by_direction_mₑ": {"along a": 2.3, "along b": 2.3, "normal to the ab plane": 9.9}, "hole_density_of_states_mass_mₑ": 3.9, "effective_density_of_valence_states_at_300_K_per_cm3": 2e+20, "valence_top_at": "Γ", "distance_to_the_next_valence_band_of_its_spin_eV": 0.0, "distance_to_the_valence_top_of_the_other_spin_eV": 0.08}, "ground_state": {"method": "r²SCAN+U", "program": "dft", "energy_above_hull_meV_per_atom": 0, "magnetic_order": "ferromagnetic", "kind_of_order_is_decided_in_this_method": false}, "notes_on_the_results": {"notes": ["Two bands of one spin meet at the valence top, to within 5 meV.", "The remaining notes are on the crystal's structure and ground state.", "The magnetic order is undecided, since the lowest states are too close to rank with confidence.", "The gap depends on the order: in r²SCAN+U and on the same k-points, another state, with opposed spins and no net moment, has a gap that is 0.16 eV wider."], "on_the_method": {"known_error": "We have no test on magnets or on bands as narrow as its electrons' and holes', whose masses depend strongly on the functional and the U, and whose real carriers often hop as small polarons."}}, "run_times": {"this_property": ["r²SCAN+U single point with band energies, 5 runs (12 atoms, 336 k-points, spin-polarised): from 10 s (bands at 129 k-points) to 25 s (bands at 320 k-points) on 16 vCPUs, summing to 75 s.", "BoltzTraP2, band interpolation and Boltzmann transport (12 atoms, 12 bands, 644 irreducible k-points): 17 s on 4 vCPUs (Intel Xeon).", "Together these used 21 vCPU-minutes."]}}